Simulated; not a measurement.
{"formula": "LiTc2Br8", "space_group": "P1", "property": "effective masses", "method": {"name": "r²SCAN+rVV10 without spin–orbit coupling or phonons, as the bare bands' conductivity masses, averaged over each edge's carriers at 300 K", "program": "The DFT code and BoltzTraP2 26.3.1"}, "notes": ["The layers lie in the ac plane.", "A carrier's mass is the harmonic mean over directions.", "The distance to the next band is the least at one k-point, among the states within 0.1 eV of the edge.", "The moments are held in their order, which a real crystal may have lost at 300 K. Another order, even of nearly the same energy, can halve or double a heavy mass.", "Values are capped at 50 mₑ. A heavier mass is only rough, and the interpolation's noise can make it far too light.", "The remaining notes are on the crystal's structure and ground state.", "Without a U, the gap in r²SCAN+rVV10 of a compound with moments on an open d shell can be several times too narrow.", "r²SCAN+rVV10 can choose the wrong magnetic order, or give one to a crystal that really has none."], "caution": "Some of these results are doubtful; see the notes after them.", "structure": {"cell": {"a": 6.288, "b": 6.548, "c": 7.566, "alpha": 107.43, "beta": 89.35, "gamma": 99.48}, "sites": [["Li", "1a", 0, 0, 0], ["Tc", "1a", -0.0352, 0.9936, 0.4679], ["Tc", "1a", 0.4978, 1.0022, 0.7138], ["Br", "1a", 0.1152, 0.7687, 0.6547], ["Br", "1a", 0.0873, 0.747, 0.1789], ["Br", "1a", 0.3714, 0.2444, 1.0044], ["Br", "1a", 0.3492, 0.221, 0.5259], ["Br", "1a", 0.6034, 0.7669, 0.8842], ["Br", "1a", 0.6073, 0.7482, 0.4097], ["Br", "1a", 0.8572, 0.2505, 0.7743], ["Br", "1a", 0.8634, 0.2358, 0.3039]], "relaxed_in": "r²SCAN+rVV10", "starting_structure": "a calculated one from the Alexandria database"}, "values": {"electron_mass_mₑ": 5.2, "electron_masses_by_direction_mₑ": {"at 7° from the normal to the bc plane": 2.9, "at 6° from b": 4.3, "normal to the ab plane": "over 50"}, "electron_mass_within_layers_mₑ": 5.5, "electron_density_of_states_mass_mₑ": 4.3, "effective_density_of_conduction_states_at_300_K_per_cm3": 2.2e+20, "distance_to_the_next_conduction_band_of_its_spin_eV": 0.1, "hole_mass_mₑ": 15, "hole_masses_by_direction_mₑ": {"at 2° from a": 5.9, "at 8° from the normal to the ac plane": 38, "at 8° from c": "over 50"}, "hole_mass_within_layers_mₑ": 11, "hole_density_of_states_mass_mₑ": 11, "effective_density_of_valence_states_at_300_K_per_cm3": 8.9e+20, "distance_to_the_next_valence_band_of_its_spin_eV": 0.66}, "ground_state": {"method": "r²SCAN+rVV10", "program": "dft", "energy_above_hull_meV_per_atom": 20, "magnetic_order": "antiferromagnetic"}, "notes_on_the_results": {"notes": ["Electrons: 2.91 mₑ at 7° from the normal to the bc plane, 4.28 at 6° from b and 300 normal to the ab plane, with a harmonic mean of 5.17. Within the layers the mass runs from 2.98 mₑ at 2° from a to 40.6 along c, with a harmonic mean of 5.55. Their density-of-states mass, with all bands and valleys, is 4.29 mₑ. At the edge's own wavevector, the next band of its spin lies 0.20 eV higher. Among the states within 0.1 eV of the edge, that vertical distance falls to about 0.10 eV.", "Holes: 5.93 mₑ at 2° from a, 37.9 at 8° from the normal to the ac plane and 110 at 8° from c, with a harmonic mean of 14.7. Within the layers the mass runs from 5.94 mₑ along a to 100 along c, with a harmonic mean of 11.2, or 10.6 with the heavier counted as 50. Their density-of-states mass, with all bands and valleys, is 10.8 mₑ. At the edge's own wavevector, the next band of its spin lies 0.84 eV lower. Among the states within 0.1 eV of the edge, that vertical distance falls to about 0.66 eV.", "HSE06 puts a band edge in another valley, so the masses may differ from these.", "The gap of these bands, 0.56 eV, is well under HSE06's, 1.22, so their edges may be other states than the real ones, or have other shapes.", "The magnetic cell is twice as large as the crystal's primitive cell. That folds the bands, so the next band can be the same one, brought from another wavevector.", "The remaining notes are on the crystal's structure and ground state.", "The crystal's relaxation moved far from the starting structure."], "on_the_method": {"known_error": "We have no test on magnets or on bands as narrow as its electrons' and holes', whose masses depend strongly on the functional, and whose real carriers often hop as small polarons."}}, "run_times": {"this_property": ["r²SCAN+rVV10 single point with band energies, 5 runs (22 atoms, 72 k-points, spin-polarised): from 64 s (bands at 1 k-point) to 5.5 min (bands at 320 k-points) on 16 vCPUs (Intel Xeon), summing to 18 min.", "BoltzTraP2, band interpolation and Boltzmann transport (22 atoms, 10 bands, 318 irreducible k-points): 5 s on 4 vCPUs (AMD EPYC).", "Together these used 4.9 vCPU-hours."]}}